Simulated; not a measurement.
{"formula": "AgNb2O6", "space_group": "P2_1/c", "property": "band gap and magnetic moments under pressure", "method": {"name": "r²SCAN, from cells of slightly less and more volume with the shape and atoms relaxed, at 0 K", "program": "dft", "known_error": "In our tests of r²SCAN on nine mostly stiff crystals without moments, the gap's dE/d ln V was on average 1.0 eV from the measured one and its dE/dP 7 meV per GPa, though a soft crystal's error per GPa can be many times that, and those tests say nothing of a magnet's slopes."}, "notes": ["The remaining notes are on the crystal's structure and ground state.", "r²SCAN can choose the wrong magnetic order, or give one to a crystal that really has none."], "caution": "Some of these results are doubtful; see the notes after them.", "structure": {"cell": {"a": 4.846, "b": 4.868, "c": 10.472, "beta": 115.19}, "sites": [["Ag", "2a", 0, 0, 0], ["Nb", "4e", 0.3241, -0.0115, 0.33], ["O", "4e", 0.0284, 0.1838, 0.8182], ["O", "4e", 0.3168, 0.679, 0.9968], ["O", "4e", 0.4128, 0.2548, 0.7004]], "relaxed_in": "r²SCAN", "starting_structure": "a calculated one from the Open Quantum Materials Database"}, "values": {"gap_slope_with_pressure_meV_per_GPa": 9.8, "gap_slope_with_log_volume_eV": -1.4, "least_direct_gap_slope_with_log_volume_eV": null, "log_moment_slope_with_log_volume": 0.04, "hydrostatic_bulk_modulus_GPa": 143}, "ground_state": {"method": "r²SCAN", "program": "dft", "energy_above_hull_meV_per_atom": 53, "band_gap_eV": 0.64, "magnetic_order": "antiferromagnetic"}, "notes_on_the_results": {"notes": ["With 2% less and more volume (steps of 0.02 in ln V), and the shape and atoms relaxed, in the same magnetic order, the pressure changes by +3.08 and −2.62 GPa, which is a bulk modulus of 143 GPa. Each 1% of volume changes a by 0.42%, b by 0.42% and c by 0.09%, and the angles too.", "The r²SCAN gap changes by +24 meV when squeezed and by −32 meV when stretched, so dE/d ln V is −1.40 eV and dE/dP is 9.8 meV per GPa.", "The least direct gap changes by +36 meV when squeezed and by −59 meV when stretched. Those make no single slope. The squeezed side alone gives a dE/d ln V of −1.80 eV and the stretched side −2.94, and neither counts as a result.", "The integral of the spin density's size, which is 0.09 μB per atom, changes by −0.17% when squeezed and by −0.03% when stretched, so d ln m/d ln V is 0.04.", "Its elastic constants didn't settle whether the structure is mechanically stable, and these results are for it with its symmetry kept.", "The remaining notes are on the crystal's structure and ground state.", "Without a U, the gap in r²SCAN of a compound with moments on an open d shell can be several times too narrow."]}, "run_times": {"this_property": ["r²SCAN relaxation in a fixed cell, 7 runs (36 atoms, 96 k-points, spin-polarised): from 37 s (2 steps) to 1.9 min (7 steps) on 16 vCPUs (AMD EPYC), summing to 8.9 min.", "r²SCAN single point with band energies, 3 runs (36 atoms, 96 k-points, bands at 37 k-points, spin-polarised): 33 to 46 s each on 16 vCPUs (AMD EPYC), summing to 1.9 min.", "Together these used 2.9 vCPU-hours."]}}